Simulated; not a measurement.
{"property": "capture of carriers at a defect's level", "host": "bixbyite In₂O₃", "formula": "In2O3", "space_group": "Ia-3", "defect": "Hf on a site of In next to an interstitial O", "symbol": "Hf_In–O_i", "level": "(+1/0)", "lies_on": "site 2 of In's 2 kinds (6 O at a mean 2.19 Å in the crystal)", "series": ["Capture at the levels of Hf_In–O_i in bixbyite In₂O₃", "Capture at the (+1/0) level of Hf_In in bixbyite In₂O₃, alone and with a neighbouring defect", "Capture at the (+1/0) level of O_i in bixbyite In₂O₃, alone and with a neighbouring defect"], "method": "Every value is calculated by DFT, and not measured, in our plane-wave PAW DFT code. Each is under its method's name: the screened hybrid HSE06; DD-r²SCAN, which is r²SCAN with a share of 1/ε∞ = 0.232 of unscreened exact exchange; the middle-range hybrid HISS; or plain r²SCAN, whose gap is too narrow. The cell has 160 sites, on r²SCAN's lattice, with one mean-value k-point and smooth cutoffs centred on 510 eV (HSE06 and HISS) and 540 eV (DD-r²SCAN and r²SCAN). Each charge's start came from a search of many sites, shapes and spins in r²SCAN and HSE06, on an earlier build. HSE06 relaxed those starts. To find two states that a downhill path joins, one charge's structure is then given the other charge and relaxed. Each method relaxed both states at those spins, and followed each along the line through the minima, with closed shells kept unpolarised. Lower electronic states were searched for at both minima's structures, and not at the other points. The points take a looser SCF tolerance than the default, which moved a test's energy by under 0.2 meV. Where the carrier leaves its orbital on the defect, the difference of the two curves is extended as a straight line. Levels have Kumagai and Oba's correction (Phys. Rev. B 89, 195205), and count from that method's own band edges. The ions beyond the cell are added, as a second vibration that a point charge displaces, to the relaxation energies, Huang–Rhys factors, light, barriers and cross-sections. Cross-sections follow Alkauskas, Yan and Van de Walle (Phys. Rev. B 90, 075202), on each method's anharmonic curves. All take HSE06's electron–phonon coupling with the bands within 26 meV of the edge, uncorrected for the cell's charge, and a point charge's Sommerfeld factor at HSE06's harmonic mean mass. That analysis is by our own code. There is no spin–orbit coupling, dispersion term, vibrational entropy or narrowing of the gap by vibrations.", "lab_check": {"result": "This kind missed most of the marks that were set before it was compared with measurements. Only its levels passed. The figures are HSE06's, mostly for Si, Ge and GaN, and no gate oxide or silicon nitride was checked.", "levels": "Passed in HSE06 and DD-r²SCAN, and missed in the other two. 55 of 57 were found, and missed by 0.13 eV on average (10% of the gap), and by up to 0.67. DD-r²SCAN's missed by 0.13, HISS's by 0.18 and r²SCAN's by 0.28. Differences within a host missed by 0.14 eV, which is 90% of their mean size, though those over 0.2 eV had the right sign in 93% of pairs. The only three in oxides (Ga₂O₃ and ZnO) were all about 0.4 eV too shallow (34 to 71% of their depth). HSE06's gaps of GaN and AlN are 8% too narrow, and the other hybrids' 5 to 16% too wide. Oxides' gaps may be further off.", "relaxation_energies": "Missed. 20 were too large by 0.17 eV on average (53% of the measured mean), as an offset and not a factor, and the other hybrids' were larger still. In GaN about 0.07 eV of that comes from how the measured ones are defined. Changes within a host were good to 28%, and those over 0.1 eV had the right sign in 96% of pairs. Ten phonon energies were 37% too low, largely as they leave out the ions beyond the cell.", "light": "Missed. All 16 energies were too low, by 0.45 eV on average (17%; DD-r²SCAN's missed by 12% and HISS's by 11%) and by up to 1.3 in ZnO, though changes over 0.2 eV within a host all had the right sign. Ten widths in GaN were within 11% on average, but their order was unreliable.", "cross_sections": "Missed badly. 30 of 44 got a value. The 16 that release under three times their relaxation energy were off by a median factor of 10, and by up to 10⁵. The other 14 were off by a median factor of about 6,000, and by up to 10¹⁰ or more, nearly all too low, as were all 7 at attractive centres.", "barriers": "Missed. The cross-sections' own had a value for only 11, which missed by 0.02 eV on average, or as much as their size. Of the 16 classical barriers on the curves, 8 were under 0.1 eV, and the rest were 0.12 to 2.3 eV. So a high barrier or a small cross-section here doesn't show that the real capture is slow."}, "known_error": "A random sample, of 69 levels of 25 defects, was repeated in HSE06 in a cell about twice as large, at one k-point. In gaps over 2 eV the levels moved by 0.3% of the gap on average, the relaxation energies by 1.5% of their mean and the barriers by 5% of theirs. In narrower gaps those were 1.3%, 7% and 27%, the last mostly in a few cases. Cross-sections typically moved under twofold, but at worst by over 10⁵ (in Ge). By the later, fuller set of those repeats, about one in nine distances between the minima, and one in seven Huang–Rhys factors, moved by 10% or more. Searching 26 crossings in all coordinates changed their barriers by about 20% of their mean, and lowered 5 by over 0.1 eV. In a small cell, VASP's HSE06 repeated 172 sums of the two relaxation energies to 0.3% of their mean in the wider gaps, and to 0.5% in the narrower. In one more it ended in another electronic state, and was 55% higher. A barrier that rests on an extended curve is rough. Searching 61 defects again, with three times the random moves, found a lower state at 7 of their 183 stable charges (4%).", "definitions": "Q is the mass-weighted distance along the straight line from the higher charge's minimum (x = 0) to the lower's (x = 1). A charge's relaxation energy is its energy at the other's structure above its own minimum. Its phonon energy is from the cell's curvature along Q about that minimum, and its Huang–Rhys factor counts the phonons in its relaxation. A barrier on the curves is the least classical energy at which the two states meet, with the carrier at its band's edge. Tunnelling or a crossing off the line can make a real activation energy far lower, and a repulsive centre's field adds to it. Marcus's is (released − λ)²/4λ, for the mean relaxation energy λ, where the two are within twofold. A capture is inverted if it releases more than the final charge's relaxation energy. Light's energies are vertical ones, between the level and that band's edge. They're given where they lie in the gap and both charges keep the carrier on the defect, and don't show that it glows. A width is at half height, for a Gaussian. It takes one vibration along the line for all those in the cell, and so is narrower than they would give wherever soft and stiff ones both take part. A cross-section is for direct capture by many phonons alone, into one final structure, and is the coefficient over √(3kT/m), with the density-of-states mass. It leaves out capture through excited or hydrogen-like states, other vibrations, Auger capture and light, so a real one can be far larger. The carrier is taken to be in its band, though many oxides trap holes by themselves. A host's atom between the sites, with an empty site beside it, has sometimes just swung aside by about 1 Å, with its bonds whole. A small v is a vacancy.", "notes_with_values_in_HSE06_unless_they_name_another_method": ["In this host HSE06 traps a hole with no defect, about 0.12 eV from its band's edge. So a defect binds one only by as much as its level is deeper than that.", "Some of these results are doubtful; see the notes after them."], "band_gap_eV": {"HSE06": 2.6, "DD-r²SCAN": 3.52, "HISS": 3.55, "r²SCAN": 1.67}, "level_above_valence_band_eV": {"HSE06": 2.39, "DD-r²SCAN": 2.71, "HISS": 2.96, "r²SCAN": 1.38}, "distance_between_the_minima_u½Å": {"HSE06": 3.99, "DD-r²SCAN": 3.95, "HISS": 3.89, "r²SCAN": 4.28}, "longest_move_of_an_atom_Å": {"HSE06": 0.63, "DD-r²SCAN": 0.63, "HISS": 0.63, "r²SCAN": 0.65}, "part_of_each_relaxation_energy_from_ions_beyond_the_cell_eV": 0.22, "states": [{"charge": 1, "net_spin_μB": 0, "structure_in_HSE06": "One O lies between the sites, with 1 O at 1.44 Å, 1 Hf at 2.08 Å and 1 In at 2.13 Å. One Hf lies on a 6-fold site of In, with 7 O at 2.08 to 2.19 Å. Those two atoms are 2.08 Å apart. Of the host's other atoms, these have drawn apart: In–O from 2.21 to 2.99 Å.", "relaxation_energy_eV": {"HSE06": 2.66, "DD-r²SCAN": 2.79, "HISS": 3.22, "r²SCAN": 1.82}, "phonon_energy_meV": {"HSE06": 60, "DD-r²SCAN": 61, "HISS": 67, "r²SCAN": 52}, "Huang_Rhys_factor": {"HSE06": 44.0, "DD-r²SCAN": 45.0, "HISS": 48.0, "r²SCAN": 34.0}}, {"charge": 0, "net_spin_μB": 1, "structure_in_HSE06": "One O lies between the sites, with 1 Hf at 2.02 Å, 4 O at 2.10 to 2.72 Å and 2 In at 2.10 to 2.58 Å. One Hf lies on a 6-fold site of In, with 7 O at 2.02 to 2.22 Å. Those two atoms are 2.02 Å apart. Of the host's other atoms, these have drawn apart: In–O from 2.21 to 2.91 Å.", "relaxation_is_a_rough_one_from_an_extended_curve_in": "HSE06, DD-r²SCAN, HISS and r²SCAN", "relaxation_energy_eV": {"HSE06": 3.24, "DD-r²SCAN": 3.78, "HISS": 4.19, "r²SCAN": 2.72}, "phonon_energy_meV": {"HSE06": 36, "DD-r²SCAN": 36, "HISS": 38, "r²SCAN": 32}, "Huang_Rhys_factor": {"HSE06": 88.0, "DD-r²SCAN": 100.0, "HISS": 110.0, "r²SCAN": 82.0}}], "electron_capture": {"reaction": "Hf_In–O_i(+1) + e⁻ → Hf_In–O_i(0)", "centre": "attractive", "energy_released_eV": {"HSE06": 0.22, "DD-r²SCAN": 0.81, "HISS": 0.59, "r²SCAN": 0.29}, "barrier_rests_on_an_extended_curve_in": "HSE06 and r²SCAN", "Marcus's_barrier_eV": {"HSE06": 0.63, "DD-r²SCAN": 0.47, "HISS": 0.66, "r²SCAN": 0.43}, "doubts_on_the_cross_section": "An attractive centre often captures much faster through its hydrogen-like states.", "direct_multiphonon_cross_section_at_300_K_cm²": {"HSE06": "under 1e-24", "DD-r²SCAN": "under 1e-24", "HISS": "under 1e-24", "r²SCAN": "under 1e-24"}, "in_HSE06": {"coupling_eV_per_u½Å": 0.014, "coupling_taken_at": "Hf_In–O_i(0)", "Sommerfeld_factor_at_300_K": 7.3}}, "hole_capture": {"reaction": "Hf_In–O_i(0) + h⁺ → Hf_In–O_i(+1)", "centre": "neutral", "energy_released_eV": {"HSE06": 2.39, "DD-r²SCAN": 2.71, "HISS": 2.96, "r²SCAN": 1.38}, "barrier_on_the_curves_eV": {"HSE06": 0.02, "DD-r²SCAN": 0.0, "HISS": 0.01}, "Marcus's_barrier_eV": {"HSE06": 0.03, "DD-r²SCAN": 0.02, "HISS": 0.04, "r²SCAN": 0.09}, "doubts_on_the_cross_section": "In HSE06 and r²SCAN the curves cross close to the minimum at which the coupling was taken, where a coupling that is linear in the move vanishes, so the cross-section may be off tenfold or more, mostly by being too small.", "direct_multiphonon_cross_section_at_300_K_cm²": {"HSE06": 2.8e-15, "r²SCAN": 1.2e-15}, "in_HSE06": {"coupling_eV_per_u½Å": 0.093, "coupling_taken_at": "Hf_In–O_i(0)", "Sommerfeld_factor_at_300_K": 1.0, "coefficient_at_300_K_cm³_per_s": 1.5e-08, "cross_section_cm²": {"150 K": 3.2e-15, "450 K": 2.5e-15}, "its_activation_energy_near_300_K_eV": -0.01}}, "agreement_between_methods": {"the_level_lies": {"in the gap's upper half": "HSE06, DD-r²SCAN, HISS and r²SCAN"}, "the_lower_barrier_on_the_curves_is": {"the hole's": "HSE06, DD-r²SCAN, HISS and r²SCAN"}, "the_electron's_capture_is": {"not inverted": "HSE06, DD-r²SCAN, HISS and r²SCAN"}, "the_hole's_capture_is": {"not inverted": "HSE06, DD-r²SCAN, HISS and r²SCAN"}, "range_of_λ_among_the_hybrids_as_percent_of_its_mean": 23}, "atoms_in_HSE06": {"orbital_that_takes_the_carrier": "By Löwdin's projections at x = 0.5 and one k-point, which can make like atoms differ, it has 46% on O1 (mostly p) and 41% on O2 (mostly p), and 1% on the half of the atoms that is furthest from the defect.", "bonds_and_near_distances_that_change_most_Å_from_+1_to_0": ["In4–O1 3.291 → 2.580", "O1–O2 1.444 → 2.096", "In2–O2 2.298 → 2.189", "In3–O2 2.180 → 2.091", "O6–Hf1 2.138 → 2.217", "O4–Hf1 2.101 → 2.180"], "columns": "atom | place at x = 0, in Å from the defect's middle | move to x = 1, in Å | moments at x = 0 and 1, in μB | Bader charges likewise", "nearest_atoms": ["Hf1 | -0.12 -0.77 0.68 | 0.02 0.08 -0.09 | 0.00 0.00 | 2.74 2.75", "O1 | 0.12 0.77 -0.68 | -0.53 -0.20 -0.27 | 0.00 0.54 | -0.70 -0.98", "O2 | 1.34 0.66 0.09 | 0.07 -0.02 0.01 | 0.00 0.37 | -0.74 -1.11", "O3 | -1.12 0.79 1.64 | 0.01 0.03 0.02 | 0.00 0.00 | -1.34 -1.35", "O4 | -1.23 -1.92 2.06 | 0.01 0.03 -0.02 | 0.00 0.00 | -1.35 -1.36", "O5 | -1.61 -1.47 -0.64 | -0.05 -0.09 -0.01 | 0.00 0.02 | -1.34 -1.32", "In1 | 0.22 2.38 -2.08 | 0.01 -0.10 0.08 | 0.00 0.00 | 1.99 1.99", "O6 | 1.46 -1.44 1.96 | 0.01 0.01 0.00 | 0.00 0.00 | -1.34 -1.34", "O7 | 1.12 -1.86 -0.75 | 0.00 -0.06 0.00 | 0.00 0.00 | -1.34 -1.35", "O8 | 1.55 0.84 -3.04 | 0.00 -0.01 0.00 | 0.00 0.00 | -1.31 -1.31", "O9 | -1.26 1.27 -3.10 | -0.01 0.06 -0.11 | 0.00 0.02 | -1.30 -1.29", "In2 | 2.56 -0.34 -1.59 | -0.04 0.02 0.06 | 0.00 0.00 | 1.98 1.98", "In3 | 2.62 2.33 0.65 | -0.03 -0.06 0.02 | 0.00 0.01 | 1.99 1.99", "In4 | -2.56 -0.32 -2.25 | 0.08 0.04 0.02 | 0.00 0.01 | 1.98 1.99"]}, "curves_in_HSE06": {"columns": "x | Q in u½Å | the cell's energy in eV above its own minimum, of Hf_In–O_i(+1) | of Hf_In–O_i(0). Brackets mark a point that the curve leaves out, as one charge's electrons are changing their state there or before it, and a dash one that wasn't obtained.", "points": ["-0.48 | -1.94 | 2.653 | (3.353)", "-0.38 | -1.52 | 1.445 | (2.149)", "-0.27 | -1.07 | 0.637 | (1.345)", "-0.16 | -0.66 | 0.213 | (0.924)", "0.00 | 0.00 | 0.000 | (0.717)", "0.17 | 0.67 | 0.157 | (0.878)", "0.33 | 1.33 | 0.534 | (1.251)", "0.50 | 2.00 | 1.023 | 0.761", "0.67 | 2.66 | 1.541 | 0.309", "0.83 | 3.33 | 2.024 | 0.071", "1.00 | 3.99 | 2.437 | 0.000", "1.23 | 4.91 | 2.892 | 0.115", "1.53 | 6.12 | (3.428) | 0.562", "1.88 | 7.50 | (4.157) | 1.327", "2.20 | 8.78 | – | 3.360"]}, "host_crystal": {"primitive_cell_Å": ["5.0785 5.0785 5.0785", "5.0785 -5.0785 -5.0785", "-5.0785 5.0785 -5.0785"], "supercell_matrix": [[-1, 1, 0], [-1, -1, -2], [-1, -2, -1]], "nearest_image_Å": 14.4, "means_over_directions_in_r²SCAN": {"optical_permittivity": 4.31, "static_permittivity": 10.5, "mean_longitudinal_optical_phonon_meV": 70}, "masses_of_one_band_and_valley_in_HSE06": {"electron": {"density_of_states": 0.22, "harmonic_mean": 0.22}, "hole": {"density_of_states": 5.0, "harmonic_mean": 4.4}}}, "notes_on_the_results": {"notes_with_values_in_HSE06_unless_they_name_another_method": ["At the other charge's structure Hf_In–O_i(+1) has a lower electronic state than the one whose values are given: by 0.14 eV in HSE06 (net spin 0 μB), 0.35 eV in DD-r²SCAN (net spin 0 μB), 0.46 eV in HISS (net spin 0 μB) and 0.12 eV in r²SCAN (net spin 0 μB).", "Hf_In–O_i(0) is never the lowest charge (a negative U), by at least 0.32 eV: +1 and -1 are equal at 2.07 eV from the valence band's edge.", "In HSE06, DD-r²SCAN, HISS and r²SCAN an atom moves by over 0.6 Å, so one straight vibration describes the change only roughly."]}, "run_times": ["HSE06 relaxation and search for lower electronic states in our DFT code, 3 runs (161 atoms): 24 to 29 s each on one H100.", "HSE06 in our DFT code: both charges' relaxations, the points of both curves, and the searches for lower electronic states (161 atoms): 271 s on one H100.", "HSE06 relaxation of the perfect supercell, and band edges in the primitive cell, in our DFT code (160 atoms): 18 s on one H200.", "HSE06 electron–phonon couplings with the band edges in our DFT code (161 atoms): 168 s on one H100.", "DD-r²SCAN in our DFT code: both charges' relaxations, the points of both curves, and the searches for lower electronic states (161 atoms): 349 s on one H100.", "DD-r²SCAN relaxation of the perfect supercell, and band edges in the primitive cell, in our DFT code (160 atoms): 17 s on one H100.", "HISS in our DFT code: both charges' relaxations, the points of both curves, and the searches for lower electronic states (161 atoms): 432 s on one H100.", "HISS relaxation of the perfect supercell, and band edges in the primitive cell, in our DFT code (160 atoms): 38 s on one H200.", "r²SCAN in our DFT code: both charges' relaxations, the points of both curves, and the searches for lower electronic states (161 atoms): 1,670 s on 32 vCPUs (AMD EPYC 9755).", "r²SCAN relaxation of the perfect supercell, and band edges in the primitive cell, in our DFT code (160 atoms): 28 s on 32 vCPUs (AMD EPYC)."]}